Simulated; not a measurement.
{"series": "A molecule breaks one of a surface atom's bonds (the etchant: HF; the surface: Si₀.₅Ge₀.₅(100)-(2×1), with one H on each dimer atom; the site: 2; the bond: to *Si (a back bond); the atom's end groups: F; the atom's bonds to the solid: 3)", "what_changes": "the proton's relay", "about": "These values are gathered from the members' own records, and the series may have further members that aren't given here. A pair of members is compared in the methods that have both. The methods disagree on it if two put it in opposite orders, each by more than any stated margin, and it's otherwise too close to tell if one is within that margin. Signs are counted likewise. A percentage is null where the mean size is within the margin. Agreement between methods doesn't show that they're right.", "quantities": [{"quantity": "the barrier from the lowest earlier minimum on the surface to the saddle, in eV", "methods_and_checks": ["Plane-wave PAW DFT on slabs in VASP 6.6.1, with no zero-point terms. A learned potential proposed the structures, r²SCAN+rVV10 converged them, and any other method is a single point on those. Where 17 saddles from the same search were set against experiments, mostly for small molecules on silicon and metals, r²SCAN+rVV10's energy from the gas was off by 0.38 eV on average (70% of their mean size), and too low in 16. Against seven measured activation energies of eliminations from silanes, halodisilanes and germanes in the gas, r²SCAN+rVV10 with zero-point terms was off by 0.18 eV on average (8%), and missed our mark on the changes between like reactions (0.28 eV off, or about 100% of their mean size). On those molecules ωB97M-V (7%) and CCSD(T) (5%) met our marks. The highest step of one atom's removal didn't predict the measured activation energies of eight whole etches of Si and SiO₂, and missed our mark. Three of those, all by halogens or their atoms, had a stage for which no path to a stable product was found, and the other five were off by 0.8 eV on average (about 80%). These checks, and any counts of repeated searches, are from calculations in our DFT code, another code. The quickest 26 of 28 steps that were searched afresh in both codes had the same sort of outcome, though in one a search found only a part of the path. Their r²SCAN+rVV10 barriers and other energies differed by a mean 0.018 eV (under 2%), and by at most 0.05 eV but for two reaction energies (0.13 and 0.28 eV), whose searches probably found different products. The other 2 weren't compared. RPBE has no dispersion term, so can put a state that dispersion binds, as it does a large adsorbed molecule, far too high. The methods' agreement is therefore also counted without it. A value “on a cluster” is a hybrid's on the slab, corrected to the named method on a cluster that is cut from it, and so isn't independent of that hybrid's."], "members": [{"member": "H₂O", "note": "Its own record lists a doubt.", "r²SCAN+rVV10": 1.16, "HSE06-D3(BJ)": 1.29, "rev-vdW-DF2": 1.17, "RPBE": 1.51, "ωB97M-V on a cluster": 1.3}, {"member": "none", "note": "Its own record lists a doubt.", "r²SCAN+rVV10": 1.55, "HSE06-D3(BJ)": 1.73, "rev-vdW-DF2": 1.49, "RPBE": 1.59, "ωB97M-V on a cluster": 1.8}], "agreement": {"margin": 0.03, "all methods but RPBE and ωB97M-V on a cluster": {"on_each_member's_sign": {"agree": 2, "disagree": 0}, "on_each_pair's_order": {"agree": 1, "disagree": 0}}, "all methods": {"on_each_member's_sign": {"agree": 2, "disagree": 0}, "on_each_pair's_order": {"agree": 1, "disagree": 0}}, "HSE06-D3(BJ) against r²SCAN+rVV10": {"on_each_member's_sign": {"agree": 2, "disagree": 0}, "on_each_pair's_order": {"agree": 1, "disagree": 0}, "mean_difference": 0.155, "mean_absolute_difference_as_percent_of_the_mean_size": 11.4, "mean_absolute_difference_in_changes_between_members_as_percent_of_their_mean_size": 12.8}, "rev-vdW-DF2 against r²SCAN+rVV10": {"on_each_member's_sign": {"agree": 2, "disagree": 0}, "on_each_pair's_order": {"agree": 1, "disagree": 0}, "mean_difference": -0.025, "mean_absolute_difference_as_percent_of_the_mean_size": 2.6, "mean_absolute_difference_in_changes_between_members_as_percent_of_their_mean_size": 17.9}, "RPBE against r²SCAN+rVV10": {"on_each_member's_sign": {"agree": 2, "disagree": 0}, "on_each_pair's_order": {"agree": 1, "disagree": 0}, "mean_difference": 0.195, "mean_absolute_difference_as_percent_of_the_mean_size": 14.4, "mean_absolute_difference_in_changes_between_members_as_percent_of_their_mean_size": 79.5}, "ωB97M-V on a cluster against r²SCAN+rVV10": {"on_each_member's_sign": {"agree": 2, "disagree": 0}, "on_each_pair's_order": {"agree": 1, "disagree": 0}, "mean_difference": 0.195, "mean_absolute_difference_as_percent_of_the_mean_size": 14.4, "mean_absolute_difference_in_changes_between_members_as_percent_of_their_mean_size": 28.2}}}, {"quantity": "the largest rise on the whole way from the reactants to the products, any desorption included, in eV", "methods_and_checks": ["Plane-wave PAW DFT on slabs in VASP 6.6.1, with no zero-point terms. A learned potential proposed the structures, r²SCAN+rVV10 converged them, and any other method is a single point on those. Where 17 saddles from the same search were set against experiments, mostly for small molecules on silicon and metals, r²SCAN+rVV10's energy from the gas was off by 0.38 eV on average (70% of their mean size), and too low in 16. Against seven measured activation energies of eliminations from silanes, halodisilanes and germanes in the gas, r²SCAN+rVV10 with zero-point terms was off by 0.18 eV on average (8%), and missed our mark on the changes between like reactions (0.28 eV off, or about 100% of their mean size). On those molecules ωB97M-V (7%) and CCSD(T) (5%) met our marks. The highest step of one atom's removal didn't predict the measured activation energies of eight whole etches of Si and SiO₂, and missed our mark. Three of those, all by halogens or their atoms, had a stage for which no path to a stable product was found, and the other five were off by 0.8 eV on average (about 80%). These checks, and any counts of repeated searches, are from calculations in our DFT code, another code. The quickest 26 of 28 steps that were searched afresh in both codes had the same sort of outcome, though in one a search found only a part of the path. Their r²SCAN+rVV10 barriers and other energies differed by a mean 0.018 eV (under 2%), and by at most 0.05 eV but for two reaction energies (0.13 and 0.28 eV), whose searches probably found different products. The other 2 weren't compared. RPBE has no dispersion term, so can put a state that dispersion binds, as it does a large adsorbed molecule, far too high. The methods' agreement is therefore also counted without it. A value “on a cluster” is a hybrid's on the slab, corrected to the named method on a cluster that is cut from it, and so isn't independent of that hybrid's."], "members": [{"member": "H₂O", "note": "Its own record lists a doubt.", "r²SCAN+rVV10": 1.16, "HSE06-D3(BJ)": 1.29, "rev-vdW-DF2": 1.17, "RPBE": 1.51, "ωB97M-V on a cluster": 1.3}, {"member": "none", "note": "Its own record lists a doubt.", "r²SCAN+rVV10": 1.55, "HSE06-D3(BJ)": 1.73, "rev-vdW-DF2": 1.49, "RPBE": 1.59, "ωB97M-V on a cluster": 1.8}], "agreement": {"margin": 0.03, "all methods but RPBE and ωB97M-V on a cluster": {"on_each_member's_sign": {"agree": 2, "disagree": 0}, "on_each_pair's_order": {"agree": 1, "disagree": 0}}, "all methods": {"on_each_member's_sign": {"agree": 2, "disagree": 0}, "on_each_pair's_order": {"agree": 1, "disagree": 0}}, "HSE06-D3(BJ) against r²SCAN+rVV10": {"on_each_member's_sign": {"agree": 2, "disagree": 0}, "on_each_pair's_order": {"agree": 1, "disagree": 0}, "mean_difference": 0.155, "mean_absolute_difference_as_percent_of_the_mean_size": 11.4, "mean_absolute_difference_in_changes_between_members_as_percent_of_their_mean_size": 12.8}, "rev-vdW-DF2 against r²SCAN+rVV10": {"on_each_member's_sign": {"agree": 2, "disagree": 0}, "on_each_pair's_order": {"agree": 1, "disagree": 0}, "mean_difference": -0.025, "mean_absolute_difference_as_percent_of_the_mean_size": 2.6, "mean_absolute_difference_in_changes_between_members_as_percent_of_their_mean_size": 17.9}, "RPBE against r²SCAN+rVV10": {"on_each_member's_sign": {"agree": 2, "disagree": 0}, "on_each_pair's_order": {"agree": 1, "disagree": 0}, "mean_difference": 0.195, "mean_absolute_difference_as_percent_of_the_mean_size": 14.4, "mean_absolute_difference_in_changes_between_members_as_percent_of_their_mean_size": 79.5}, "ωB97M-V on a cluster against r²SCAN+rVV10": {"on_each_member's_sign": {"agree": 2, "disagree": 0}, "on_each_pair's_order": {"agree": 1, "disagree": 0}, "mean_difference": 0.195, "mean_absolute_difference_as_percent_of_the_mean_size": 14.4, "mean_absolute_difference_in_changes_between_members_as_percent_of_their_mean_size": 28.2}}}, {"quantity": "the saddle's energy from the gas, in eV", "methods_and_checks": ["Plane-wave PAW DFT on slabs in VASP 6.6.1, with no zero-point terms. A learned potential proposed the structures, r²SCAN+rVV10 converged them, and any other method is a single point on those. Where 17 saddles from the same search were set against experiments, mostly for small molecules on silicon and metals, r²SCAN+rVV10's energy from the gas was off by 0.38 eV on average (70% of their mean size), and too low in 16. Against seven measured activation energies of eliminations from silanes, halodisilanes and germanes in the gas, r²SCAN+rVV10 with zero-point terms was off by 0.18 eV on average (8%), and missed our mark on the changes between like reactions (0.28 eV off, or about 100% of their mean size). On those molecules ωB97M-V (7%) and CCSD(T) (5%) met our marks. The highest step of one atom's removal didn't predict the measured activation energies of eight whole etches of Si and SiO₂, and missed our mark. Three of those, all by halogens or their atoms, had a stage for which no path to a stable product was found, and the other five were off by 0.8 eV on average (about 80%). These checks, and any counts of repeated searches, are from calculations in our DFT code, another code. The quickest 26 of 28 steps that were searched afresh in both codes had the same sort of outcome, though in one a search found only a part of the path. Their r²SCAN+rVV10 barriers and other energies differed by a mean 0.018 eV (under 2%), and by at most 0.05 eV but for two reaction energies (0.13 and 0.28 eV), whose searches probably found different products. The other 2 weren't compared. RPBE has no dispersion term, so can put a state that dispersion binds, as it does a large adsorbed molecule, far too high. The methods' agreement is therefore also counted without it. A value “on a cluster” is a hybrid's on the slab, corrected to the named method on a cluster that is cut from it, and so isn't independent of that hybrid's."], "members": [{"member": "H₂O", "note": "Its own record lists a doubt.", "r²SCAN+rVV10": 0.23, "HSE06-D3(BJ)": 0.45, "rev-vdW-DF2": 0.29, "RPBE": 1.18, "ωB97M-V on a cluster": 0.49}, {"member": "none", "note": "Its own record lists a doubt.", "r²SCAN+rVV10": 1.16, "HSE06-D3(BJ)": 1.4, "rev-vdW-DF2": 1.14, "RPBE": 1.53, "ωB97M-V on a cluster": 1.45}], "agreement": {"margin": 0.03, "all methods but RPBE and ωB97M-V on a cluster": {"on_each_member's_sign": {"agree": 2, "disagree": 0}, "on_each_pair's_order": {"agree": 1, "disagree": 0}}, "all methods": {"on_each_member's_sign": {"agree": 2, "disagree": 0}, "on_each_pair's_order": {"agree": 1, "disagree": 0}}, "HSE06-D3(BJ) against r²SCAN+rVV10": {"on_each_member's_sign": {"agree": 2, "disagree": 0}, "on_each_pair's_order": {"agree": 1, "disagree": 0}, "mean_difference": 0.23, "mean_absolute_difference_as_percent_of_the_mean_size": 33.1, "mean_absolute_difference_in_changes_between_members_as_percent_of_their_mean_size": 2.2}, "rev-vdW-DF2 against r²SCAN+rVV10": {"on_each_member's_sign": {"agree": 2, "disagree": 0}, "on_each_pair's_order": {"agree": 1, "disagree": 0}, "mean_difference": 0.02, "mean_absolute_difference_as_percent_of_the_mean_size": 5.8, "mean_absolute_difference_in_changes_between_members_as_percent_of_their_mean_size": 8.6}, "RPBE against r²SCAN+rVV10": {"on_each_member's_sign": {"agree": 2, "disagree": 0}, "on_each_pair's_order": {"agree": 1, "disagree": 0}, "mean_difference": 0.66, "mean_absolute_difference_as_percent_of_the_mean_size": 95.0, "mean_absolute_difference_in_changes_between_members_as_percent_of_their_mean_size": 62.4}, "ωB97M-V on a cluster against r²SCAN+rVV10": {"on_each_member's_sign": {"agree": 2, "disagree": 0}, "on_each_pair's_order": {"agree": 1, "disagree": 0}, "mean_difference": 0.275, "mean_absolute_difference_as_percent_of_the_mean_size": 39.6, "mean_absolute_difference_in_changes_between_members_as_percent_of_their_mean_size": 3.2}}}, {"quantity": "the adsorption energy, in eV", "methods_and_checks": ["Plane-wave PAW DFT on slabs in VASP 6.6.1, with no zero-point terms. A learned potential proposed the structures, r²SCAN+rVV10 converged them, and any other method is a single point on those. Where 17 saddles from the same search were set against experiments, mostly for small molecules on silicon and metals, r²SCAN+rVV10's energy from the gas was off by 0.38 eV on average (70% of their mean size), and too low in 16. Against seven measured activation energies of eliminations from silanes, halodisilanes and germanes in the gas, r²SCAN+rVV10 with zero-point terms was off by 0.18 eV on average (8%), and missed our mark on the changes between like reactions (0.28 eV off, or about 100% of their mean size). On those molecules ωB97M-V (7%) and CCSD(T) (5%) met our marks. The highest step of one atom's removal didn't predict the measured activation energies of eight whole etches of Si and SiO₂, and missed our mark. Three of those, all by halogens or their atoms, had a stage for which no path to a stable product was found, and the other five were off by 0.8 eV on average (about 80%). These checks, and any counts of repeated searches, are from calculations in our DFT code, another code. The quickest 26 of 28 steps that were searched afresh in both codes had the same sort of outcome, though in one a search found only a part of the path. Their r²SCAN+rVV10 barriers and other energies differed by a mean 0.018 eV (under 2%), and by at most 0.05 eV but for two reaction energies (0.13 and 0.28 eV), whose searches probably found different products. The other 2 weren't compared. RPBE has no dispersion term, so can put a state that dispersion binds, as it does a large adsorbed molecule, far too high. The methods' agreement is therefore also counted without it. A value “on a cluster” is a hybrid's on the slab, corrected to the named method on a cluster that is cut from it, and so isn't independent of that hybrid's."], "members": [{"member": "H₂O", "note": "Its own record lists a doubt.", "r²SCAN+rVV10": -0.93, "HSE06-D3(BJ)": -0.84, "rev-vdW-DF2": -0.88, "RPBE": -0.33, "ωB97M-V on a cluster": -0.82}, {"member": "none", "note": "Its own record lists a doubt.", "r²SCAN+rVV10": -0.39, "HSE06-D3(BJ)": -0.33, "rev-vdW-DF2": -0.35, "RPBE": -0.06, "ωB97M-V on a cluster": -0.35}], "agreement": {"margin": 0.03, "all methods but RPBE and ωB97M-V on a cluster": {"on_each_member's_sign": {"agree": 2, "disagree": 0}, "on_each_pair's_order": {"agree": 1, "disagree": 0}}, "all methods": {"on_each_member's_sign": {"agree": 2, "disagree": 0}, "on_each_pair's_order": {"agree": 1, "disagree": 0}}, "HSE06-D3(BJ) against r²SCAN+rVV10": {"on_each_member's_sign": {"agree": 2, "disagree": 0}, "on_each_pair's_order": {"agree": 1, "disagree": 0}, "mean_difference": 0.075, "mean_absolute_difference_as_percent_of_the_mean_size": 11.4, "mean_absolute_difference_in_changes_between_members_as_percent_of_their_mean_size": 5.6}, "rev-vdW-DF2 against r²SCAN+rVV10": {"on_each_member's_sign": {"agree": 2, "disagree": 0}, "on_each_pair's_order": {"agree": 1, "disagree": 0}, "mean_difference": 0.045, "mean_absolute_difference_as_percent_of_the_mean_size": 6.8, "mean_absolute_difference_in_changes_between_members_as_percent_of_their_mean_size": 1.9}, "RPBE against r²SCAN+rVV10": {"on_each_member's_sign": {"agree": 2, "disagree": 0}, "on_each_pair's_order": {"agree": 1, "disagree": 0}, "mean_difference": 0.465, "mean_absolute_difference_as_percent_of_the_mean_size": 70.5, "mean_absolute_difference_in_changes_between_members_as_percent_of_their_mean_size": 50.0}, "ωB97M-V on a cluster against r²SCAN+rVV10": {"on_each_member's_sign": {"agree": 2, "disagree": 0}, "on_each_pair's_order": {"agree": 1, "disagree": 0}, "mean_difference": 0.075, "mean_absolute_difference_as_percent_of_the_mean_size": 11.4, "mean_absolute_difference_in_changes_between_members_as_percent_of_their_mean_size": 13.0}}}, {"quantity": "the reaction energy, in eV", "methods_and_checks": ["Plane-wave PAW DFT on slabs in VASP 6.6.1, with no zero-point terms. A learned potential proposed the structures, r²SCAN+rVV10 converged them, and any other method is a single point on those. Where 17 saddles from the same search were set against experiments, mostly for small molecules on silicon and metals, r²SCAN+rVV10's energy from the gas was off by 0.38 eV on average (70% of their mean size), and too low in 16. Against seven measured activation energies of eliminations from silanes, halodisilanes and germanes in the gas, r²SCAN+rVV10 with zero-point terms was off by 0.18 eV on average (8%), and missed our mark on the changes between like reactions (0.28 eV off, or about 100% of their mean size). On those molecules ωB97M-V (7%) and CCSD(T) (5%) met our marks. The highest step of one atom's removal didn't predict the measured activation energies of eight whole etches of Si and SiO₂, and missed our mark. Three of those, all by halogens or their atoms, had a stage for which no path to a stable product was found, and the other five were off by 0.8 eV on average (about 80%). These checks, and any counts of repeated searches, are from calculations in our DFT code, another code. The quickest 26 of 28 steps that were searched afresh in both codes had the same sort of outcome, though in one a search found only a part of the path. Their r²SCAN+rVV10 barriers and other energies differed by a mean 0.018 eV (under 2%), and by at most 0.05 eV but for two reaction energies (0.13 and 0.28 eV), whose searches probably found different products. The other 2 weren't compared. RPBE has no dispersion term, so can put a state that dispersion binds, as it does a large adsorbed molecule, far too high. The methods' agreement is therefore also counted without it. A value “on a cluster” is a hybrid's on the slab, corrected to the named method on a cluster that is cut from it, and so isn't independent of that hybrid's. A relay comes back unchanged, so it can't change this energy. Any differences here only show which forms of the surface and the product each case's search found."], "members": [{"member": "H₂O", "note": "Its own record lists a doubt.", "r²SCAN+rVV10": -0.98, "HSE06-D3(BJ)": -0.75, "rev-vdW-DF2": -0.84, "RPBE": -0.49, "ωB97M-V on a cluster": -0.98}, {"member": "none", "note": "Its own record lists a doubt.", "r²SCAN+rVV10": -0.98, "HSE06-D3(BJ)": -0.76, "rev-vdW-DF2": -0.85, "RPBE": -0.49, "ωB97M-V on a cluster": -0.98}], "agreement": {"margin": 0.03, "all methods but RPBE and ωB97M-V on a cluster": {"on_each_member's_sign": {"agree": 2, "disagree": 0}, "on_each_pair's_order": {"agree": 0, "disagree": 0, "too_close_to_tell": 1}}, "all methods": {"on_each_member's_sign": {"agree": 2, "disagree": 0}, "on_each_pair's_order": {"agree": 0, "disagree": 0, "too_close_to_tell": 1}}, "HSE06-D3(BJ) against r²SCAN+rVV10": {"on_each_member's_sign": {"agree": 2, "disagree": 0}, "on_each_pair's_order": {"agree": 0, "disagree": 0, "too_close_to_tell": 1}, "mean_difference": 0.225, "mean_absolute_difference_as_percent_of_the_mean_size": 23.0, "mean_absolute_difference_in_changes_between_members_as_percent_of_their_mean_size": null}, "rev-vdW-DF2 against r²SCAN+rVV10": {"on_each_member's_sign": {"agree": 2, "disagree": 0}, "on_each_pair's_order": {"agree": 0, "disagree": 0, "too_close_to_tell": 1}, "mean_difference": 0.135, "mean_absolute_difference_as_percent_of_the_mean_size": 13.8, "mean_absolute_difference_in_changes_between_members_as_percent_of_their_mean_size": null}, "RPBE against r²SCAN+rVV10": {"on_each_member's_sign": {"agree": 2, "disagree": 0}, "on_each_pair's_order": {"agree": 0, "disagree": 0, "too_close_to_tell": 1}, "mean_difference": 0.49, "mean_absolute_difference_as_percent_of_the_mean_size": 50.0, "mean_absolute_difference_in_changes_between_members_as_percent_of_their_mean_size": null}, "ωB97M-V on a cluster against r²SCAN+rVV10": {"on_each_member's_sign": {"agree": 2, "disagree": 0}, "on_each_pair's_order": {"agree": 0, "disagree": 0, "too_close_to_tell": 1}, "mean_difference": 0.0, "mean_absolute_difference_as_percent_of_the_mean_size": 0.0, "mean_absolute_difference_in_changes_between_members_as_percent_of_their_mean_size": null}}}]}